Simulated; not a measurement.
{"formula": "KNb5O13", "space_group": "Pbcm", "property": "refractive index and optical absorption", "method": {"name": "r²SCAN by independent particles, moved to HSE06's gap, without excitons, local fields, phonons or spin–orbit coupling", "program": "dft", "known_error": "In our tests on 54 crystals with direct gaps over 1.2 eV, it missed the refractive index measured below the gap by 3% on average, while Abbe numbers were about a quarter too high, and absorption near the edge was often only half the measured."}, "notes": ["The onsets share the error of HSE06's gap. In our tests on 25 oxides of early transition metals to which it gave 2 to 4 eV, HSE06 missed the measured gap, mostly an edge of absorption, by 0.4 eV on average, and was usually too wide.", "Coordinates of k are in the reciprocal axes of the conventional cell.", "The remaining notes are on the crystal's structure and ground state.", "The gap in r²SCAN is typically 20 to 30% too narrow, by our tests."], "values": {"refractive_index_at_long_wavelengths": 2.18, "electronic_permittivity": 4.75, "refractive_index_at_589_nm": 2.26, "refractive_index_at_589_nm_by_polarisation": {"along a": 2.25, "along b": 2.29, "along c": 2.24}, "birefringence_at_long_wavelengths": 0.041, "birefringence_at_589_nm": 0.048, "abbe_number": 21, "onset_of_direct_absorption_at_1_per_μm_eV": 4.22, "onset_above_band_gap_eV": 0.24, "onset_of_direct_absorption_at_10_per_μm_eV": 4.55, "direct_absorption_at_589_nm_per_μm": 0, "efficiency_of_an_ideal_solar_cell_0.5_μm_thick_by_direct_absorption_percent": 0.0}, "structure": {"cell": {"a": 5.693, "b": 10.778, "c": 16.814}, "sites": [["K", "4d", 0.2106, 0.1744, 0.25], ["Nb", "4c", 0.324, 0.25, 0], ["Nb", "8e", 0.1671, 0.5653, 0.0766], ["Nb", "8e", 0.3411, 0.6325, 0.6369], ["O", "4d", 0.368, 0.8455, 0.25], ["O", "8e", 0.091, 0.5168, 0.6363], ["O", "8e", 0.1284, 0.7181, 0.1268], ["O", "8e", 0.1286, 0.107, 0.504], ["O", "8e", 0.3571, 0.6232, 0.5125], ["O", "8e", 0.406, 0.2474, 0.11], ["O", "8e", 0.4076, 0.0047, 0.6364]], "relaxed_in": "r²SCAN", "starting_structure": "a measured one from the Crystallography Open Database"}, "ground_state": {"method": "r²SCAN", "program": "dft", "energy_above_hull_meV_per_atom": 0, "magnetic_order": "none"}, "notes_on_the_results": {"notes": ["Every transition is moved up by 1.00 eV, which makes the least direct gap 4.03 eV, as in HSE06. The band gap in HSE06 is 3.98 eV, and without phonons nothing is absorbed between the two.", "The transition across r²SCAN's least direct gap, at a point near k = (0, 0.26, 0), is weak: its Kane energy 2|p|²/m is 0.03 eV, as a mean over polarisations (0.00 along a, 0.01 along b and 0.08 along c). That is summed over the 2 transitions within about 0.03 eV of the lowest. The first transition at that point whose mean Kane energy is 1 eV or more lies 0.74 eV higher.", "Some polarisation reaches 1 per μm at 4.12 eV, and at 4.24 eV all of them do, a spread of 0.12 eV. By axis, it is first reached at 4.24 eV along a, 4.23 eV along b and 4.12 eV along c.", "Up to 11 eV, the mean ε₂, smoothed by 0.1 eV, has peaks of 7.4 at 6.2 eV and 4.3 at 10.1 eV."]}, "run_times": {"this_property": ["HSE06 single point with band energies (76 atoms, 6 k-points, bands at 9 k-points): 1.9 min on 32 vCPUs (Intel Xeon).", "r²SCAN single point with independent-particle optics (76 atoms, 16 k-points, 8-point k-mesh for the optics, 626 bands, k·p interpolation between the k-points): 84 s on 16 vCPUs (AMD EPYC).", "r²SCAN single point with independent-particle optics (76 atoms, 16 k-points, 1 k-point for the optics, 217 empty bands): 46 s on 16 vCPUs (AMD EPYC).", "Together these used 94 vCPU-minutes."]}}